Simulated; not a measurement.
{"formula": "Sr5Pb3", "space_group": "I4/mcm", "property": "relaxed structure and formation energy", "method": {"name": "r²SCAN", "program": "our DFT code", "known_error": "On alloys and other crystals with few anions or none in our tests, it missed measured formation enthalpies by 0.05 eV per atom and volumes by 1.5% on average. Its competing phases and elements may have used one too. Put on one zero, their energies agreed within 0.13 meV per atom in nine of ten, but about one magnetic run in fifty ended in another state."}, "notes": ["A learned potential took the relaxation's first steps, and DFT finished it. No distortion of lower symmetry was looked for, except any that an order of spins or orbitals brings, so the crystal may be unstable against one.", "The values with spin–orbit coupling rest on a further run, with no atom moved. All the others leave it out. In our tests on six compounds, our DFT code and VASP differed by 0.01 eV per atom on average in the coupling's effect on the formation energy.", "The hull is built from a list of measured and predicted phases of these elements, in the same method. Most of those were relaxed by a learned potential and then loosely by DFT, which in a few left the potential's cell as it was.", "Without spin–orbit coupling, which lowers free atoms of Tl, Pb, Bi and Po, the cohesive energy is too high.", "A label such as Sr1 counts that element's sites, in the structure's order.", "The formation energy is relative to fcc Sr (ferromagnetic in r²SCAN, unlike the real metal; the moments lower it by about 8 meV per atom) and fcc Pb."], "caution": "Some of these results are doubtful; see the notes after them.", "values": {"formation_energy_eV_per_atom": -0.707, "energy_above_hull_meV_per_atom": 12, "cohesive_energy_eV_per_atom": 2.89, "band_gap_eV": 0.0, "states_at_fermi_level_per_eV_per_atom": 0.23, "unenhanced_sommerfeld_coefficient_mJ_per_K2_per_mol_of_atoms": 0.55, "density_g_per_cm3": 5.62, "volume_Å3_per_atom": 39.13, "magnetic_order": "none", "formation_energy_with_spin_orbit_eV_per_atom": -0.729, "band_gap_with_spin_orbit_eV": 0.0, "states_at_fermi_level_with_spin_orbit_per_eV_per_atom": null, "dimensions_of_bonding": 3, "is_polar": false, "nearest_neighbours_Å": {"Pb–Pb": 3.06, "Sr–Pb": 3.38}, "neighbours": {"Sr1": "6 Pb (4 at 3.44 and 2 at 4.14 Å) and 8 Sr at 3.96 Å", "Sr2": "5 Pb (1 at 3.38, 2 at 3.53 and 2 at 3.68 Å) and 4 Sr (2 at 3.96, 1 at 4.05 and 1 at 4.34 Å)", "Pb1": "10 Sr (8 at 3.68 and 2 at 4.14 Å)", "Pb2": "1 Pb at 3.06 Å and 8 Sr (2 at 3.38, 2 at 3.44 and 4 at 3.53 Å)"}, "lowest_mixture_of_other_formulas": [{"formula": "Sr2Pb", "space_group": "Pnma", "share_of_atoms": 0.75, "formation_energy_eV_per_atom": -0.718, "structure_is_from": "the Materials Project"}, {"formula": "SrPb", "space_group": "Cmcm", "share_of_atoms": 0.25, "formation_energy_eV_per_atom": -0.723, "structure_is_from": "the Materials Project"}], "energy_above_that_mixture_meV_per_atom": 12}, "structure": {"cell": {"a": 8.699, "c": 16.547}, "sites": [["Sr", "4c", 0, 0, 0], ["Sr", "16l", 0.1764, 0.6764, 0.1404], ["Pb", "4a", 0, 0, 0.25], ["Pb", "8h", 0.3756, 0.8756, 0]], "relaxed_in": "r²SCAN", "before_relaxation": {"source": "a calculated one from the Open Quantum Materials Database", "space_group": "I4/mcm", "cell": {"a": 8.708, "c": 16.281}, "sites": [["Sr", "4c", 0, 0, 0], ["Sr", "16l", 0.1736, 0.6736, 0.1435], ["Pb", "4a", 0, 0, 0.25], ["Pb", "8h", 0.3746, 0.8746, 0]]}}, "notes_on_the_results": {"notes": ["The states at the Fermi level are averaged over about 0.1 eV. Its bands overlap so little that this average may be what gives it most of them, so they and the Sommerfeld coefficient are only rough.", "Learned potentials relaxed some other structures of this formula and put them higher, and DFT didn't calculate them, so one may still be lower. The nearest is in space group P6_3/mcm, and is estimated to lie about 40 meV per atom higher.", "The relaxed crystal is itself among the listed phases, one built by analogy.", "No moments survive from a start with parallel spins.", "It has no gap, as the valence and conduction bands overlap, by at least 0.09 eV.", "With spin–orbit coupling it has no gap, as the valence and conduction bands overlap by at least 0.19 eV. Without it there is none, as they overlap by at least 0.09 eV. The two overlaps come from different k-points, so a change in them needn't all be the coupling's.", "No value is given for the states at the Fermi level with spin–orbit coupling, since the states vary too steeply with energy there for an average to describe them."]}, "run_times": {"relaxation_and_ground_state": ["Our DFT code, r²SCAN single point, 2 runs (16 atoms): 13 s (75 k-points, light settings) and 24 s (16 k-points, spin-polarised) on 4 vCPUs (AMD EPYC).", "Our DFT code, r²SCAN single point (16 atoms, 75 k-points, spin-polarised, light settings): 16 s on 16 vCPUs (AMD EPYC).", "Our DFT code, r²SCAN relaxation, 2 runs (16 atoms): 14 s (147 k-points, 2 steps) and 17 s (75 k-points, 5 steps) on 16 vCPUs (AMD EPYC).", "Our DFT code, r²SCAN single point with band energies, 3 runs (16 atoms, 75 k-points): from 9 s (bands at 14 k-points) to 42 s (bands at 155 k-points) on 16 vCPUs (AMD EPYC), summing to 69 s.", "Our DFT code, r²SCAN single point with band energies (16 atoms, 75 k-points, bands at 6 k-points): 30 s on 4 vCPUs (AMD EPYC).", "Our DFT code, r²SCAN single point with density of states (16 atoms, 32 k-points, 256-point k-mesh for the density of states): 17 s on 16 vCPUs (AMD EPYC).", "Our DFT code, r²SCAN+SOC single point with density of states (16 atoms, 32 k-points, 256-point k-mesh for the density of states): 41 s on 16 vCPUs (AMD EPYC).", "Our DFT code, r²SCAN+SOC single point with band energies (16 atoms, 32 k-points, bands at 10 k-points): 26 s on 16 vCPUs (AMD EPYC).", "Together these used 58 vCPU-minutes."]}}